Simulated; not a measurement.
{"formula": "PrFeSi2", "space_group": "Cmcm", "property": "magnetic ordering temperature, exchange couplings and magnons", "method": {"name": "r²SCAN linear response, with a classical Monte Carlo", "program": "Our DFT code and UppASD 6.0.2"}, "notes": ["The spins are turned slightly, with all the electrons free to relax, and the energy is mapped on E = −Σ J e·e over pairs of unit vectors, so a positive J favours parallel spins.", "The response is on a k-mesh of 360 points, with 172 empty bands and a smearing of 0.1 eV.", "The model leaves out anisotropy, which can hold a collinear order against a small gain.", "The Curie–Weiss temperature is much rougher than an ordering temperature, and can have the wrong sign where couplings compete.", "A coupling's neighbours are the number of such pairs that an atom of its first site has, on average.", "The remaining notes are on the crystal's structure and ground state.", "Pr is calculated as trivalent, with its 4f electrons held in the core, so their moment and levels are left out. Its PAW file is pslibrary's, regenerated with an added f projector that was set by agreement with VASP.", "r²SCAN can give a metal moments that are too large, or that the real one lacks, and can choose the wrong order."], "caution": "Some of these results are doubtful; see the notes after them.", "structure": {"cell": {"a": 4.156, "b": 17.133, "c": 4.057}, "sites": [["Pr", "4c", 0, 0.1042, 0.25], ["Fe", "4c", 0, 0.7496, 0.25], ["Si", "4c", 0, 0.3172, 0.25], ["Si", "4c", 0, 0.4632, 0.25]], "relaxed_in": "r²SCAN", "starting_structure": "a measured one from the Crystallography Open Database"}, "values": {"neel_temperature_without_4f_moments_K": null, "mean_field_temperature_without_4f_moments_K": null, "curie_weiss_temperature_without_4f_moments_K": -498, "model_keeps_the_order": false, "magnon_bandwidth_meV": null, "mean_spins_with_what_they_induce_μB": {"Fe": 2.09}, "chief_couplings": [{"pair": "Fe–Fe", "distance_Å": 2.9, "neighbours": 2, "spins": "opposed", "J_meV": -91.4}, {"pair": "Fe–Fe", "distance_Å": 2.9, "neighbours": 2, "spins": "parallel", "J_meV": 53.4}, {"pair": "Fe–Fe", "distance_Å": 4.06, "neighbours": 2, "spins": "opposed", "J_meV": -7.3}, {"pair": "Fe–Fe", "distance_Å": 4.16, "neighbours": 2, "spins": "opposed", "J_meV": -9.0}, {"pair": "Fe–Fe", "distance_Å": 6.43, "neighbours": 4, "spins": "half opposed", "J_meV": {"from": -5.5, "to": -3.6}}, {"pair": "Fe–Fe", "distance_Å": 6.56, "neighbours": 1, "spins": "parallel", "J_meV": -4.7}, {"pair": "Fe–Fe", "distance_Å": 6.56, "neighbours": 1, "spins": "parallel", "J_meV": -3.0}, {"pair": "Fe–Fe", "distance_Å": 6.56, "neighbours": 2, "spins": "opposed", "J_meV": -1.6}, {"pair": "Fe–Fe", "distance_Å": 9.7, "neighbours": 8, "spins": "half opposed", "J_meV": {"from": -1.1, "to": -0.4}}]}, "measured": ["The measured magnetic order of its Pr atoms is ferromagnetic, at low temperature (quoted by Malaman et al., Journal of Magnetism and Magnetic Materials, 1990). The calculation holds the 4f electrons of Pr in the core, and so leaves out their moments.", "The measured Curie temperature of its Pr atoms is 26 K (quoted by Malaman et al., Journal of Magnetism and Magnetic Materials, 1990). The calculation holds the 4f electrons of Pr in the core, and so leaves out their moments.", "A real order can be non-collinear, or repeat over a longer distance than any of the few arrangements that are calculated."], "ground_state": {"method": "r²SCAN", "program": "our DFT code", "energy_above_hull_meV_per_atom": 0, "magnetic_order_without_4f_moments": "antiferromagnetic"}, "notes_on_the_results": {"notes": ["With all its spins parallel, the crystal lies 9.0 meV per spin above this order in r²SCAN, which is far less than in the model. So its spins don't follow the model, and none of these values can be relied on.", "In this calculation it is a metal. The 4f spins of Pr are left out, since those electrons are held in the core. So these results are for the other spins alone. In the real crystal the 4f spins couple to those, which can change the order, its temperature and its magnons, most where the other spins' own couplings are weak.", "All of one atom's couplings add up to: Fe +324 meV. In such a sum each counts as positive where it favours this order. The model fades them out between 7 and 14 Å, and each sum is of the faded ones, though the chief couplings are given whole. Pairs that the crystal's symmetry relates have different couplings in this order, which no Heisenberg model on a rigid lattice would give. One cause may be that the order strains the cell, so that the pairs' lengths differ from those listed by up to 0.04 Å. The couplings are therefore averaged for all but the magnons, and then add up to: Fe +45.7 meV. In the model, parallel spins lie 87 meV per spin above this order, with the structure held.", "Cooled in UppASD, the model ends in another collinear order, 17 meV per spin below this order. That gain is 42.3% of the cooled state's energy. In that state the Fe–Fe pairs at 2.90 Å that are parallel in this order have a mean cosine of −1.00, and the Fe–Fe pairs at 4.16 Å that are opposed in this order have a mean cosine of +1.00.", "In a classical Monte Carlo (UppASD) the cooled state orders at 205 K, against 306 K in mean field. Since that state isn't the collinear order that was calculated, neither of its temperatures is given as a value. Couplings from small turns may not hold so far from the calculated order, so they suggest only that turning some spins would lower it.", "The remaining notes are on the crystal's structure and ground state.", "In its magnetic order, a distortion strains the crystal by up to 0.8%, which is averaged out in the structure that is given."]}, "run_times": {"this_property": ["Our DFT code, r²SCAN single point (16 atoms, 60 k-points, spin-polarised, light settings): 12 s on 16 vCPUs (AMD EPYC).", "Our DFT code, r²SCAN single point with exchange couplings (16 atoms, 360 k-points, spin-polarised): 73 min on 16 vCPUs (AMD EPYC).", "UppASD, classical Heisenberg Monte Carlo temperature scan with the model's ground state and spin waves (4 spins and 328 couplings per cell, supercells of some thousands of spins): 29 s on 16 vCPUs (Intel Xeon).", "Together these used 20 vCPU-hours."]}}